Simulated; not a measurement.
{"material": "amorphous Sb₄₀Ge₂₉Te₃₁", "family": "selector and phase-change alloys", "design": {"base": "Ge", "second": "Sb", "second_percent": 40, "third": "Te", "third_percent": 31, "fourth": null, "fourth_percent": 0}, "nominal_atomic_percent": {"Ge": 29.0, "Sb": 40.0, "Te": 31.0}, "method": "One cell of this glass, which learned potentials quenched from the melt and DFT then relaxed. One cell's values scatter about the glass's. The melts were cooled under a load, which was chosen to bring six trial glasses near their measured densities. So fast a quench leaves more disorder than a real glass has, and the composition may really crystallise or unmix. VASP then calculated the cells in r²SCAN+rVV10 at one k-point, without spin. A cell counts as relaxed if no force is over 0.15 eV/Å. A learned potential proposes how the ions follow a strain or a field, and directions in which it slides are pinned. That can leave one cell's modulus a fifth too high. The moduli are Voigt's averages, an upper bound. Neighbours are counted within 0.4 Å of the sum of their covalent radii but not across four-membered rings, and their means are over the atoms. The mean bond length averages each kind of bond's median. The formation energy is from the elements' crystals and molecules, whose runs had their own cutoff and k-meshes, with no correction. The electrons' responses are plain r²SCAN's. The spectrum is of independent electrons on a finer mesh, with the empty bands raised by HSE06's shift. Tauc's line is fitted where α is 100,000 to 400,000 per cm. The index is at 1550 nm, from that spectrum alone. The index leaves out the defects' absorption, below the Tauc gap or under 0.25 eV in r²SCAN. A nearly gapless cell's index can be a fifth from the others'.", "check_against_measurements": {"summary": "Against measurements on chalcogenide films and glasses, this method's mean error, and its root-mean-square error in a change, were: density 3% low and 4% (32 cases, and 1 with no value); Young's modulus 14% low and 20% (32 cases); index 7% high and 11% (18 cases); dielectric constant κ 4% high and 24% (8 cases, and 2 with no value); Tauc gap 22% low and 29% (27 cases). Over amorphous materials of all sorts, they were 1% high and 2% for 50 bond lengths, and 1% high and 13% for 53 coordination numbers. Between like materials the Tauc gap did no better than predicting no change. There were too few cases to judge dielectric constant κ. No formation energy or thermal conductivity was compared.", "properties": {"density": {"bar": "met", "least_change_taken_as_resolved": "10%"}, "Young's modulus": {"bar": "missed, with an error in a change of 20%, against a bar of 13% and 44% for predicting no change", "least_change_taken_as_resolved": "22%"}, "refractive index": {"bar": "missed, with an error in a change of 11%, against a bar of 3.5% and 22% for predicting no change", "least_change_taken_as_resolved": "13%"}, "mean bond length": {"bar": "missed, with an error in a change of 2.7% among films, against a bar of 2% and 22% for predicting no change", "least_change_taken_as_resolved": "4%"}, "mean coordination number": {"bar": "missed, with an error in a change of 13% (15% among films), against a bar of 10% and 69% for predicting no change", "least_change_taken_as_resolved": "17%"}}, "failed": {"Tauc gap, between like materials": "an error in a change of 29%, against a bar of 9% and 24% for predicting no change"}}, "atoms_in_the_cell": {"Ge": 29, "Sb": 40, "Te": 31}, "density_g_per_cm3": 5.856, "youngs_modulus_gpa": 33.356, "mean_coordination": 3.12, "mean_bond_length_angstrom": 2.766, "formation_energy_ev_per_atom": 0.094, "bulk_modulus_gpa": 25.566, "shear_modulus_gpa": 13.004, "failures": [], "structure_from_the_learned_potential": {"cubic_cell_side_angstrom": 14.567, "positions_angstrom": {"Ge": [[6.93, 5.655, 9.42], [5.973, 0.524, 7.079], [6.191, 12.382, 3.589], [1.478, 3.54, 3.249], [6.391, 12.942, 5.993], [11.607, 0.109, 3.939], [13.658, 7.542, 7.567], [0.897, 1.883, 7.562], [3.212, 4.928, 4.329], [0.765, 12.421, 8.063], [11.984, 10.027, 10.053], [5.291, 11.637, 14.345], [7.915, 2.095, 7.139], [9.819, 13.044, 4.006], [9.018, 4.824, 10.539], [13.422, 11.305, 3.541], [3.668, 8.188, 0.384], [0.78, 0.227, 11.098], [3.008, 9.415, 8.575], [3.793, 3.703, 6.387], [8.313, 4.617, 12.933], [4.296, 0.081, 8.823], [0.27, 0.21, 1.782], [9.908, 7.462, 7.599], [11.76, 7.748, 9.105], [14.186, 10.38, 1.358], [2.188, 14.391, 7.519], [4.53, 1.572, 5.415], [13.853, 14.385, 13.023]], "Sb": [[9.172, 0.467, 13.4], [14.35, 7.418, 3.069], [12.687, 11.739, 7.957], [10.918, 0.792, 1.384], [11.301, 6.59, 4.309], [5.069, 12.481, 10.222], [9.951, 5.073, 6.441], [7.927, 13.981, 2.37], [5.156, 8.825, 11.176], [13.309, 1.843, 0.171], [6.324, 8.405, 5.914], [14.11, 13.869, 4.258], [12.146, 4.046, 8.161], [9.708, 3.417, 1.841], [1.728, 6.364, 12.208], [11.462, 14.436, 8.511], [4.379, 2.411, 10.094], [7.516, 10.123, 3.023], [13.84, 10.099, 11.993], [1.87, 7.039, 5.173], [4.862, 5.936, 11.216], [9.744, 10.556, 11.488], [2.263, 3.944, 8.555], [2.58, 1.844, 12.278], [11.711, 5.518, 10.567], [7.168, 0.85, 11.276], [6.327, 4.31, 7.137], [13.467, 9.719, 5.893], [6.133, 5.876, 13.851], [5.425, 5.013, 2.858], [0.001, 4.977, 1.472], [6.865, 8.65, 13.563], [7.368, 5.83, 4.869], [5.656, 2.083, 3.064], [11.186, 2.208, 12.323], [0.049, 5.178, 6.693], [13.611, 1.595, 9.446], [12.14, 8.627, 0.689], [14.344, 2.564, 5.163], [11.604, 11.088, 13.638]], "Te": [[2.812, 9.404, 12.645], [9.251, 6.831, 2.414], [0.835, 7.987, 9.469], [10.266, 9.14, 5.669], [7.308, 2.514, 14.213], [5.22, 8.523, 3.124], [2.697, 5.611, 0.236], [8.957, 12.505, 6.382], [10.747, 4.64, 13.986], [11.315, 1.537, 6.129], [1.56, 12.289, 10.585], [0.644, 12.678, 0.07], [11.716, 13.564, 11.713], [7.951, 11.677, 0.545], [1.713, 10.557, 6.4], [13.504, 7.419, 13.031], [7.788, 13.173, 9.721], [0.458, 3.793, 11.711], [5.289, 11.128, 7.479], [12.177, 3.919, 3.188], [8.198, 1.986, 4.403], [4.118, 12.559, 2.036], [7.632, 8.111, 8.731], [9.324, 7.894, 12.36], [1.868, 9.254, 2.176], [4.12, 7.245, 7.391], [2.514, 1.638, 1.759], [10.938, 11.01, 2.799], [5.014, 13.982, 12.877], [9.453, 2.323, 9.734], [2.897, 14.149, 5.055]]}}, "structure_relaxed_by_dft": {"cubic_cell_side_angstrom": 14.581, "positions_angstrom": {"Ge": [[7.004, 5.78, 9.481], [5.87, 0.553, 7.155], [6.178, 12.534, 3.625], [1.476, 3.743, 3.283], [6.436, 13.018, 6.036], [11.731, 14.577, 3.925], [13.615, 7.718, 7.533], [0.966, 2.014, 7.606], [3.248, 5.117, 4.305], [0.892, 12.474, 8.12], [11.872, 9.937, 10.228], [5.06, 11.61, 14.439], [7.623, 2.251, 7.153], [9.873, 12.988, 4.049], [9.143, 4.847, 10.481], [13.494, 11.258, 3.263], [3.641, 8.372, 0.322], [0.923, 0.215, 11.102], [2.929, 9.499, 8.543], [3.777, 3.873, 6.408], [8.238, 4.315, 12.82], [4.302, 0.136, 8.995], [0.275, 0.351, 1.95], [9.941, 7.41, 7.529], [11.733, 7.699, 9.141], [14.225, 10.658, 0.813], [2.232, 14.52, 7.586], [4.48, 1.701, 5.508], [13.997, 14.368, 13.02]], "Sb": [[9.395, 0.267, 13.123], [14.293, 7.568, 3.072], [12.849, 11.754, 8.164], [11.092, 0.46, 1.27], [11.526, 6.421, 4.313], [5.015, 12.432, 10.298], [10.015, 4.966, 6.408], [8.032, 14.003, 2.385], [5.229, 8.914, 11.396], [13.285, 1.862, 14.571], [6.263, 8.533, 5.934], [14.183, 13.638, 4.313], [12.302, 4.091, 8.076], [9.74, 3.011, 1.759], [1.69, 6.368, 12.117], [11.574, 14.361, 8.521], [4.429, 2.533, 10.2], [7.426, 10.192, 3.131], [13.549, 10.034, 12.405], [1.868, 7.252, 5.031], [4.737, 5.975, 11.083], [9.404, 10.274, 11.443], [2.324, 4.055, 8.696], [2.709, 1.79, 12.411], [11.943, 5.435, 10.532], [7.366, 0.813, 11.116], [6.315, 4.572, 7.082], [13.398, 9.94, 5.86], [5.949, 5.426, 13.714], [5.482, 5.075, 2.849], [14.545, 5.151, 1.493], [6.669, 8.24, 13.903], [7.404, 5.998, 4.819], [5.706, 2.135, 3.18], [11.341, 2.247, 12.267], [0.223, 5.415, 6.699], [13.697, 1.576, 9.491], [11.827, 8.472, 0.891], [14.377, 2.853, 5.253], [11.091, 10.891, 13.767]], "Te": [[2.728, 9.412, 12.603], [9.693, 6.888, 2.137], [0.736, 8.194, 9.478], [10.374, 9.051, 5.545], [7.441, 2.164, 14.217], [5.048, 8.694, 3.165], [2.631, 5.792, 0.212], [8.974, 12.419, 6.411], [10.673, 4.435, 14.013], [11.319, 1.432, 6.106], [1.633, 12.238, 10.653], [0.974, 12.978, 0.156], [12.004, 13.217, 11.717], [7.725, 11.561, 0.577], [1.719, 10.65, 6.341], [13.336, 7.316, 13.254], [7.779, 13.022, 9.692], [0.586, 3.69, 11.856], [5.229, 11.213, 7.45], [12.202, 3.766, 3.102], [8.257, 1.887, 4.554], [4.037, 12.636, 2.164], [7.72, 8.235, 8.671], [9.08, 7.618, 12.432], [1.743, 9.45, 1.937], [4.099, 7.352, 7.415], [2.55, 1.793, 1.892], [10.955, 11.02, 2.723], [5.077, 13.888, 12.894], [9.245, 2.342, 9.292], [2.899, 14.258, 5.087]]}}, "run_times": ["melt and quench on a learned NEP in LAMMPS, and an anneal on PET-MAD-S 1.6, 6 runs (100 atoms): 920 to 1,494 s each on 4 vCPUs (AMD EPYC).", "r²SCAN+rVV10 relaxation in VASP, 6 runs (100 atoms): 483 to 2,558 s each on 16 vCPUs (AMD EPYC).", "a step, with no result, 4 runs: 66 to 107 s each on 16 vCPUs (AMD EPYC, Intel Xeon).", "r²SCAN+rVV10 elastic constants in VASP, 6 runs (100 atoms): 1,117 to 1,472 s each on 16 vCPUs (AMD EPYC).", "HSE06 levels in VASP, 4 runs (100 atoms): 174 to 282 s each on 16 vCPUs (AMD EPYC).", "r²SCAN optical spectrum in VASP, 4 runs (100 atoms): 480 to 591 s each on 16 vCPUs (AMD EPYC, Intel Xeon)."]}